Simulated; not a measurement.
{"formula": "C6H5Cu2N5", "space_group": "P2_1/c", "property": "point defect", "of": {"defect": "P on N's site", "site": ["N", "4e", 0.3568, 0.6671, 0.8827]}, "method": {"name": "r²SCAN+rVV10 supercell at one k-point, searched from several starting structures in PBEsol, relaxed in VASP, given its energies by single points in our DFT code, corrected for its size, and set against HSE06's band edges", "program": "VASP 6.6.1 for the supercells' structures, with our DFT code for their energies, our DFT code for the band edges and the permittivity, and pydefect 0.10.1 for the correction", "known_error": "This sort of defect wasn't checked systematically, but donors' levels deeper than 0.1 eV were 0.4 eV from measured ones on average, and anion vacancies' 0.6 eV; formation energies were 0.5 eV off for Schottky and Frenkel pairs, nearly all in halides, and a like calculation of neutral oxygen vacancies was 0.8 eV off. All those tests but the oxygen vacancies' had VASP's energies for the supercells, and not our DFT code's. The cells weren't relaxed again in our DFT code, which would usually change the energies only slightly."}, "notes": ["An electron that might trap itself beside it wasn't sought. Only the nearest neighbours are listed, so longer bonds may be left out. HSE06 often makes so wide a gap too narrow, by a few tenths of an eV or, in the widest, by over 2 eV, so levels may lie further from one edge or both than is given, and one just inside the true gap may be missed. The edges' error also passes into the formation energies of charged states, and of those with a shallow or localised carrier.", "The remaining notes are on the crystal's structure and ground state.", "The gap in r²SCAN+rVV10 is typically 20 to 30% too narrow, by our tests."], "caution": "Some of these results are doubtful; see the notes after them.", "values": {"host_band_gap_eV": 3.0, "stable_charges": [0], "transition_levels": [], "formation_energy_with_fermi_level_at_valence_band_top_eV": {"0": 1.88}, "formation_energy_with_fermi_level_in_mid_gap_eV": 1.88, "growth_for_these_energies": {"chemical_potentials_from_elements_at_0_K_eV": {"P": -1.48, "N": -0.14}, "in_equilibrium_with": ["the phases into which the crystal would decompose, in its place", "elemental C", "solid C₃H₆N₆", "solid P₃N₉H₁₂ from the Materials Project"]}}, "structure": {"cell": {"a": 7.113, "b": 14.735, "c": 7.484, "beta": 92.36}, "sites": [["Cu", "4e", 0.0194, 0.0655, 0.0911], ["Cu", "4e", 0.4738, 0.0586, 0.6077], ["C", "4e", 0.0729, 0.7432, 0.9536], ["C", "4e", 0.1616, 0.0416, 0.8727], ["C", "4e", 0.1812, 0.6637, 0.935], ["C", "4e", 0.3242, 0.6731, 0.3616], ["C", "4e", 0.3388, 0.0466, 0.372], ["C", "4e", 0.4298, 0.7493, 0.8457], ["N", "4e", 0.1051, 0.239, 0.4923], ["N", "4e", 0.1456, 0.6749, 0.4137], ["N", "4e", 0.2089, 0.068, 0.2793], ["N", "4e", 0.2876, 0.0591, 0.7822], ["N", "4e", 0.3568, 0.6671, 0.8827], ["H", "4e", 0.1224, 0.5977, 0.9645], ["H", "4e", 0.1507, 0.1802, 0.4384], ["H", "4e", 0.1654, 0.2025, 0.9527], ["H", "4e", 0.382, 0.607, 0.3317], ["H", "4e", 0.4262, 0.2484, 0.1958]], "relaxed_in": "r²SCAN+rVV10", "starting_structure": "a measured one from the Crystallography Open Database"}, "ground_state": {"method": "r²SCAN+rVV10", "program": "our DFT code", "energy_above_hull_meV_per_atom": 219, "magnetic_order": "none"}, "notes_on_the_results": {"notes": ["Charges from +2 to −2 were calculated, in a supercell of 144 atoms whose images lie 10.1 Å apart. There, at one mean-value k-point, away from Γ, VASP relaxed 17 defect structures with PBEsol, and then, with r²SCAN+rVV10, the best at each charge that the defect held. A relaxation stops, often at its first step in the second functional, once it is predicted to gain under 4 meV more in the first or 8 meV in the second, and that gain is counted. One that runs out of steps may have up to 50 meV left. The size correction (after Kumagai and Oba) uses a static permittivity of 3.9 to 5.3 by axis. Of three sites it is on the one that is lowest at a charge of 0, by 1.35 and 1.35 eV in PBEsol. Its other charges were started only there, and on another site its levels may differ. Of the five sites that N has, only three were calculated.", "Aligned by the mean electrostatic potential, HSE06's valence-band top lies 0.81 eV below r²SCAN+rVV10's, and its conduction-band bottom 0.37 eV above r²SCAN+rVV10's, whose gap is 1.82 eV with the supercell's settings. Unless it is said below, a deep level stays put while those edges move, so its depth changes by that edge's shift.", "The formation energies and levels are from single points in our DFT code with r²SCAN+rVV10, at the same k-point, on the structures that VASP relaxed: the perfect cell's and the defect's at a charge of 0. The elements' energies are our DFT code's too, as the chemical potentials are. The structures, the spins and the orbitals that decide which states count are VASP's. So are r²SCAN's own gap and band edges above.", "The defect is neutral at every Fermi level, with no level in the gap.", "At a charge of 0, it has 2 C at 1.70 Å, where N had 2 C at 1.32 to 1.35 Å.", "By these energies the crystal can't form from H₂ and N₂ at 1000 K and 1 bar (−0.71 eV for H and −1.03 eV for N), so, of the growths that its competing phases allow, the one that needs the least of those gases is taken, whether or not it is the best. These energies put the crystal 219 meV per atom above its competing phases of other formulas, so it is taken as level with them, which narrows the chemical potentials' range or fixes them.", "No growth is in equilibrium with so unstable a crystal. Its own atoms' chemical potentials are on average 0.22 eV higher than those that are used, and one element's may be many times that, which would shift the formation energies, but not the levels. The supercell's shape and volume were held, and the strain around this P reaches its images, so the formation energies may be too high or too low.", "The remaining notes are on the crystal's structure and ground state.", "Its volume ends 7% smaller and its cell's c ends 7% shorter than in the measured structure from which it began."]}, "run_times": {"this_property": ["Our DFT code, r²SCAN single point, 2 runs (72 atoms): 12 s (12 k-points) and 21 s (48 k-points) on 16 vCPUs (AMD EPYC).", "Our DFT code, r²SCAN single point with band energies, 4 runs (72 atoms): from 20 s (12 k-points, bands at 29 k-points) to 31 s (12 k-points, bands at 40 k-points) on 16 vCPUs, summing to 1.8 min.", "Our DFT code, HSE06 single point with band energies (72 atoms, 12 k-points, bands at 2 k-points): 4.9 min on 32 vCPUs (Intel Xeon).", "Our DFT code, r²SCAN DFPT Γ-point phonons, permittivity and Born charges with their ground state (72 atoms, 24 k-points, further k-points of its own for the field's response): 14 min on 16 vCPUs (Intel Xeon).", "pydefect, finite-size charge corrections, 12 runs: 2 to 3 s each on 4 vCPUs, summing to 30 s.", "Our DFT code, r²SCAN+rVV10 single point, 2 runs (144 atoms, 1 k-point): 95 s to 1.8 min each on 4 vCPUs (Intel Xeon).", "Our DFT code, r²SCAN+rVV10 single point with band energies (72 atoms, 24 k-points, bands at 4 k-points): 2.5 min on 4 vCPUs (Intel Xeon).", "Its runs, timed or not, include those on the perfect crystal, and any on an element, but not those behind its hull of competing phases."]}}